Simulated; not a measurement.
{"material": "amorphous C₇₈H₂₂ at 1.914 g/cm³", "nominal_atomic_percent": {"C": 78.0, "H": 22.0}, "how_its_cells_were_made": "Learned potentials (NEPs) cooled 6 melts of about 118 atoms (starting temperature 4000 K) at 140 K/ps, at the stated density. Of several coolings of each, the amorphous one of lowest energy was annealed by the learned potential PET-MAD. The amorphous ones were 5 from NEP89. VASP, in r²SCAN+rVV10 without spin, then relaxed each glass's atoms at 0 K. Springs hindered gas molecules from forming while it was hot. The density is an input. So fast a quench leaves far more dangling bonds than a real film has, and the composition may really crystallise or unmix.", "remarks": ["Some of these results are doubtful; see the notes after them."], "cell": "Number 3 of 5. One cell's values scatter about the glass's.", "atoms_in_the_cell": {"C": 92, "H": 26}, "structure": {"method": "A learned potential's quench, last relaxed in r²SCAN+rVV10 by our DFT code.", "cubic_cell_side_angstrom": 9.938, "positions_angstrom": {"C": [[5.47, 3.48, 7.04], [4.24, 1.54, 3.27], [5.94, 7.12, 7.06], [7.82, 5.37, 1.7], [4.08, 3.53, 1.81], [4.37, 5.57, 3.02], [7.11, 2.25, 5.3], [8.84, 7.58, 3.64], [7.08, 9.53, 4.46], [8.24, 7.4, 7.19], [3.47, 1.02, 4.34], [3.1, 5.63, 0.86], [5.42, 3.5, 9.56], [1.53, 0.95, 1.11], [1.59, 9.84, 2.14], [8.5, 6.19, 4.03], [6.03, 8.9, 3.55], [1.44, 3.82, 0.12], [1.59, 5.89, 8.89], [5.54, 9.55, 2.4], [9.41, 9.9, 1.1], [7.76, 1.65, 6.47], [5.82, 3.03, 5.77], [8.37, 9.23, 0.53], [8.61, 0.11, 8.04], [8.13, 5.24, 3.08], [3.62, 6.83, 6.44], [3.83, 5.4, 6.59], [1.55, 1.2, 6.71], [8.97, 3.72, 7.1], [0.43, 3.33, 9.2], [8.64, 5.71, 5.37], [2.58, 3.1, 3.76], [0.18, 7.84, 2.81], [2.27, 0.08, 7.0], [5.97, 5.82, 7.77], [4.83, 2.89, 0.79], [2.96, 0.02, 8.32], [0.15, 9.36, 2.37], [5.48, 2.78, 8.32], [7.83, 3.52, 4.87], [5.72, 7.55, 3.67], [3.56, 7.0, 0.64], [5.39, 1.09, 2.37], [9.47, 9.78, 3.72], [3.31, 9.59, 4.79], [8.37, 8.81, 3.98], [8.27, 9.0, 9.06], [2.68, 9.11, 5.9], [5.13, 1.55, 0.95], [7.72, 6.52, 9.44], [2.41, 2.03, 4.59], [7.03, 3.27, 2.46], [0.03, 4.15, 8.04], [5.0, 4.91, 7.16], [7.09, 9.26, 6.02], [3.52, 9.03, 9.18], [1.15, 7.3, 6.2], [3.69, 2.8, 2.93], [9.82, 1.98, 9.4], [4.54, 7.54, 1.56], [5.28, 0.8, 9.73], [1.68, 7.36, 9.1], [8.97, 1.19, 4.12], [8.2, 6.37, 0.8], [8.17, 7.68, 8.64], [0.42, 6.31, 6.86], [7.01, 7.92, 6.68], [8.52, 4.33, 5.79], [7.4, 1.24, 4.11], [8.53, 2.39, 7.35], [3.01, 7.77, 9.57], [9.93, 1.79, 4.8], [4.88, 9.33, 9.87], [6.82, 1.76, 2.69], [4.89, 6.92, 2.76], [2.48, 7.63, 6.12], [0.31, 1.03, 0.52], [7.02, 4.28, 1.28], [8.97, 6.52, 6.51], [7.66, 3.96, 3.52], [8.96, 1.54, 8.42], [4.99, 8.84, 1.34], [4.74, 7.6, 6.58], [5.38, 1.4, 8.46], [6.4, 4.47, 9.9], [7.71, 0.29, 6.8], [6.75, 5.57, 8.96], [1.21, 1.69, 5.35], [3.77, 4.92, 1.81], [0.73, 5.4, 7.9], [2.08, 5.06, 9.9]], "H": [[5.32, 0.78, 7.58], [5.17, 4.94, 3.43], [2.23, 9.01, 1.81], [1.9, 3.94, 3.66], [3.68, 8.83, 4.12], [6.08, 6.97, 4.51], [3.12, 4.7, 6.18], [4.74, 8.63, 6.29], [5.43, 3.65, 4.96], [1.35, 7.94, 8.26], [1.67, 3.24, 1.0], [5.56, 8.67, 9.29], [2.04, 0.28, 3.05], [8.96, 7.05, 1.1], [9.56, 9.7, 7.57], [0.96, 7.58, 9.9], [1.05, 7.78, 3.49], [1.4, 1.92, 7.51], [0.5, 8.04, 5.75], [7.86, 8.52, 1.16], [0.34, 9.54, 4.41], [0.39, 7.09, 2.05], [2.4, 1.53, 0.85], [3.27, 1.03, 8.55], [7.45, 1.27, 1.93], [3.6, 5.62, 3.81]]}}, "density": {"method": "It's an input.", "g_per_cm3": 1.91}, "pressure": {"method": "The static pressure at that density, in r²SCAN+rVV10 by our DFT code.", "known_error": "It was within 1.5 GPa of VASP's in 19 films. It depends on the quench, and isn't a prediction of a deposited film's stress.", "gpa": -0.5}, "thermal_conductivity": {"method": "Calculated by the harmonic theory of Allen and Feldman, in r²SCAN+rVV10 without spin, by our plane-wave PAW DFT code. That relaxed the cell's atoms again at its volume, to 0.003 eV/Å, and found its force constants by perturbation theory, at 500 eV and the k-point (¼, ¼, ¼). They were interpolated to 4×4×4 wavevectors. The long-ranged forces of the Born charges are left out in this cell, where the filled and empty levels at that k-point, which may be a defect's, lie within 0.5 eV, and the levels there are smeared by 0.05 eV. A mode's diffusivity sums its couplings to the others by the heat flux, and we gave that sum's delta function a Gaussian's standard deviation of 2.6 meV, which is four spacings of the lower half of the modes. The modes have Bose–Einstein statistics, and the structure is frozen at every temperature. Anharmonicity, the long free paths of sound waves, any electrons' heat and a film's interfaces are left out.", "known_error": "It failed its check, and can read far too low. For 17 films of silicon nitride, silicon and carbon at room temperature, it gave a median 0.7 of the measured value, and 0.4 to 1.0 for eight in ten. It told them apart no better than one constant does. Hydrogenated silicon came out at a third of the measured value, and a bulk diamond-like carbon at under a tenth. Three carbon films read 0.8 to 1.5 at room temperature, and 0.4 to 0.9 at 100 K.", "at_300_k_w_per_m_k": 1.43, "along_x_y_and_z_at_300_k_w_per_m_k": [0.881, 1.93, 1.49], "by_temperature_w_per_m_k": {"100 K": 0.442, "150 K": 0.736, "200 K": 1.0, "250 K": 1.24, "300 K": 1.43, "400 K": 1.73, "500 K": 1.93, "600 K": 2.07}}, "notes_on_the_results": {"remarks": ["1 of the 6 melts ended with crystallites or stacked layers, and is left out.", "The cells together hold free molecules, which a real film might lose: 1 C2H4."]}, "run_times": ["r²SCAN+rVV10 relaxation, perturbation theory and Allen–Feldman sums in our DFT code (118 atoms): 454 s on 16 vCPUs (AMD EPYC)."]}